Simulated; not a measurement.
{"formula": "CaZn6Ga6", "space_group": "Immm", "property": "plasma frequency and Fermi velocity", "method": {"name": "r²SCAN", "program": "The DFT code and BoltzTraP2 26.3.1", "known_error": "In our tests on 28 metals, its plasma frequencies missed the measured ones by 13% in the median and were mostly too high, most of all in the magnets Fe and FeSn, at 1.7 and 2.6 times the measured."}, "notes": ["BoltzTraP2 interpolated the bands from 8092 irreducible k-points. The sums over the Fermi surface are at 300 K, without spin–orbit coupling. The plasma frequency is Drude's, unscreened. All electrons are taken to have one mean free path λ, which isn't calculated. Correlations that make electrons heavier are left out."], "values": {"plasma_frequency_eV": 6.21, "rms_fermi_velocity_1e5_m_per_s": 9.8, "resistivity_times_mean_free_path_1e-16_ohm_m2": 13.1, "lowest_plasma_frequency_eV": 5.86, "highest_plasma_frequency_eV": 6.66, "resistivity_times_mean_free_path_along_best_axis_1e-16_ohm_m2": 11.6, "resistivity_times_mean_free_path_along_worst_axis_1e-16_ohm_m2": 14.4}, "structure": {"cell": {"a": 5.431, "b": 8.9, "c": 9.009}, "sites": [["Ca", "2a", 0, 0, 0], ["Zn", "4h", 0, 0.2706, 0.5], ["Zn", "8k", 0.25, 0.25, 0.25], ["Ga", "4g", 0, 0.3537, 0], ["Ga", "4i", 0, 0, 0.3501], ["Ga", "4j", 0.5, 0, 0.1917]], "relaxed_in": "r²SCAN", "starting_structure": "a calculated one from the Alexandria database"}, "ground_state": {"method": "r²SCAN", "program": "dft", "energy_above_hull_meV_per_atom": 91, "magnetic_order": "none"}, "notes_on_the_results": {"notes": ["The plasma frequency is 6.66 eV along a, 6.08 along b and 5.86 along c, with a root mean square of 6.21. On their own k-mesh, these sums have 0.26 states per eV and atom at the Fermi level.", "The resistivity times λ is 11.6 × 10⁻¹⁶ Ω m² along a, 13.7 along b and 14.4 along c, with a harmonic mean of 13.1."]}, "run_times": {"this_property": ["r²SCAN single point with band energies, 15 runs (13 atoms, 256 k-points): from 6 s (bands at 71 k-points) to 73 s (bands at 2,023 k-points) on 16 vCPUs (AMD EPYC), summing to 10 min.", "BoltzTraP2, band interpolation and Boltzmann transport, 5 runs (13 atoms, 8 bands): from 10 s (71 irreducible k-points) to 66 s (2,902 irreducible k-points) on 4 vCPUs (AMD EPYC), summing to 2.1 min.", "BoltzTraP2, band interpolation and Boltzmann transport (13 atoms, 8 bands, 8,092 irreducible k-points): 5.8 min on 32 vCPUs (AMD EPYC).", "Together these used 6.0 vCPU-hours."]}}